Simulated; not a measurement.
{"formula": "Cu2InAlSe4", "space_group": "I-4", "property": "band gap", "method": {"name": "HSE06, without phonons or spin–orbit coupling, but for the values that name the coupling", "program": "dft", "known_error": "In our tests on 80 compounds of Cu or Ag, HSE06 missed the measured gap by 0.35 eV on average, and was usually too narrow."}, "values": {"band_gap_eV": 1.47, "gap_type": "direct", "valence_top_at": "Γ", "conduction_bottom_at": "Γ", "least_direct_gap_eV": 1.47, "band_gap_with_spin_orbit_eV": 1.44}, "structure": {"cell": {"a": 5.697, "c": 11.362}, "sites": [["Cu", "2a", 0, 0, 0], ["Cu", "2c", 0, 0.5, 0.25], ["In", "2b", 0, 0, 0.5], ["Al", "2d", 0, 0.5, 0.75], ["Se", "8g", 0.2337, 0.2369, 0.8681]], "relaxed_in": "r²SCAN", "starting_structure": "a calculated one from the Materials Project"}, "ground_state": {"method": "r²SCAN", "program": "dft", "energy_above_hull_meV_per_atom": 4, "band_gap_eV": 0.69, "magnetic_order": "none"}, "notes_on_the_results": {"notes": ["The gap with spin–orbit coupling is HSE06's, less the 0.03 eV that the coupling takes from the gap in r²SCAN on this structure."]}, "run_times": {"this_property": ["HSE06 single point (8 atoms, 75 k-points): 24 s on 16 vCPUs (AMD EPYC).", "r²SCAN+SOC single point with band energies (8 atoms, 75 k-points, with a search for the band edges): 2.4 min on 16 vCPUs (Intel Xeon).", "Together these used 45 vCPU-minutes.", "Of these, the runs added for a study of the band edges with spin–orbit coupling used 38 vCPU-minutes."]}}